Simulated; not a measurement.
{"material": "amorphous SiO₂/largely crystalline HfO₂ with an oxide layer of 75% Ti and 25% Ge", "family": "dipole layers between amorphous silica and largely crystalline hafnia", "design": {"dopant": "Ti", "codopant": "Ge", "share": 25}, "added_cations_1e14_per_cm2": {"Ge": 1.81, "Ti": 5.44}, "method": "Learned potentials made this structure. NEP89 quenched the two films, and PET-MAD relaxed them, and then, with every mass set to 25 u, melted the middle of the stack at 5000 K, held it at 3200 K for 4.5 ps, cooled it to 1400 K in 9 ps and then to 100 K, and relaxed it. r²SCAN at 500 eV (PAW, Γ point, dipole correction) then relaxed it for up to 12 steps, towards 0.12 eV/Å. Atoms tagged 0 stayed where the potentials put them, and those tagged 2 moved as one body. The undoped stacks' and crystalline oxides' values were calculated beforehand in the DFT code, with the same PAW files. A threshold shift is the vacuum step of a blank, which is the same stack with a layer of HfO₂, less this stack's.", "check_against_measurements": "This method missed its check: for six elements, differences between mean shifts were 0.32 V off, where 0.25 was allowed and predicting no change gives 0.44. That supports a large change's direction, and not its size. The other quantities are unchecked. No measured shift was compared for Ge. Measured with Ti alone, in other stacks: about +0.25 V for 1 nm of its oxide (Maeng et al., Applied Physics Letters 96, 082905, 2010).", "limits": "There is no silicon channel, gate metal or fixed charge, and the layer was put at the interface by hand. The potentials have no explicit long-range electrostatics. PET-MAD's energies favour large dipoles more than r²SCAN's do, so it probably exaggerates differences between layers. The slab's free faces can set its gap. The melt's height is fixed by an assumed volume for each oxide, which the added thickness mostly repeats.", "note": "This is one small glass. Its step scatters from glass to glass by 0.6 to 1.2 V, depending on the layer, so only the mean of many is a prediction. A state's shares are as the DFT code divides it among the atoms, and another division would give other shares.", "zero_of_the_shifts": "The blank only adds HfO₂ to HfO₂, which should shift nothing, yet its vacuum step lies 0.26 ± 0.05 V from that of the stack with no layer, for an unknown cause. So the zero of these shifts is unsure by about that much, and those from the blank were mostly more negative than the measured ones. This layer's mean shift is negative from the blank and positive from the stack with no layer, so the calculation doesn't show which way it moves a threshold.", "threshold_shift_of_all_cells_V": {"mean": -0.078, "standard_error": 0.054, "cells": 124, "mean_from_the_stack_with_no_layer": 0.187}, "r2SCAN": {"vacuum_step_hafnia_less_silica_eV": -0.878, "slab_gap_eV": 2.718, "highest_filled_state_shares": {"O": 0.94, "Si": 0.0, "Hf": 0.05, "Ti": 0.0, "Ge": 0.0}, "lowest_empty_state_shares": {"O": 0.2, "Si": 0.01, "Hf": 0.0, "Ti": 0.78, "Ge": 0.0}, "threshold_shift_V": -0.073, "largest_force_left_eV_per_angstrom": 0.07, "dopants": {"Ge": {"effective_coordination_number": 3.92, "oxygen_bond_angstrom": 1.747, "share_of_its_oxygens_on_Si": 0.12, "share_of_its_oxygens_on_Hf": 0.62}, "Ti": {"effective_coordination_number": 4.17, "oxygen_bond_angstrom": 1.858, "share_of_its_oxygens_on_Si": 0.41, "share_of_its_oxygens_on_Hf": 0.55}}, "Si_O_Si_bridges": 42, "oxygens_on_one_Si": 12, "O_O_bonds": 0}, "structure_from_the_learned_potentials": {"cell_angstrom": [10.5, 10.5, 29.0], "elements": "O O O O Si O O Si O O O Si O O Si O O Si O O O O O O O O O O Si O Si O Si O O Si O Si O O O O Si O Si O O Si O O Si Si Si O O Si O O O O O Si Si O Si Si O Si Si Si O O O O O O O O O O Hf Hf Hf Hf Hf O Hf O O Hf Hf O O O O O O O O Hf O O O Hf Hf O Hf O O Hf Hf O Hf O O Hf O O O O O O Hf O O Hf Hf Hf O O Hf Hf Hf O Hf O O O O O O O O O O O Ti O O O Ti O Ti Ti O O O O O Ti Ge O Ge Ti O O O O", "tags": "010000101011000010001100101101100111011101101010101010001111111000110110212121212221211122121222221122121221111222212111122112112111222211111221111111111111111111111111", "positions_angstrom": [[1.927, 1.31, 7.724], [0.058, 8.278, 9.701], [3.949, 4.829, 5.953], [0.362, 1.265, 5.603], [1.901, 1.433, 6.091], [4.692, 8.739, 5.469], [5.977, 2.635, 19.839], [2.369, 4.428, 6.083], [9.857, 9.949, 11.641], [0.579, 6.617, 7.526], [1.819, 4.398, 11.445], [7.424, 3.709, 15.292], [9.398, 4.539, 7.304], [5.057, 4.369, 8.153], [8.849, 8.543, 6.148], [2.846, 0.21, 5.576], [1.778, 8.644, 11.547], [0.757, 1.27, 8.84], [10.086, 7.746, 5.427], [2.122, 8.178, 5.948], [7.746, 3.995, 13.658], [1.609, 1.812, 12.102], [7.41, 8.107, 5.516], [7.438, 3.297, 8.529], [7.444, 1.441, 10.816], [5.612, 6.641, 6.762], [4.92, 7.937, 9.629], [3.976, 5.925, 10.888], [5.364, 5.053, 6.722], [10.372, 5.996, 14.909], [4.556, 2.854, 11.477], [6.166, 9.104, 7.587], [8.04, 3.655, 7.052], [4.061, 3.968, 12.578], [0.202, 5.082, 9.639], [9.045, 7.925, 9.29], [9.86, 1.13, 8.036], [0.612, 9.379, 10.733], [5.845, 3.446, 10.671], [0.764, 2.598, 9.749], [2.357, 2.89, 5.529], [8.491, 8.25, 12.978], [9.523, 5.326, 10.727], [6.804, 4.389, 6.241], [3.082, 5.23, 12.037], [1.598, 4.3, 7.538], [6.02, 7.187, 12.039], [5.981, 8.136, 6.279], [6.87, 9.907, 12.072], [1.528, 5.65, 5.328], [6.141, 0.494, 11.065], [9.491, 1.085, 6.448], [6.237, 4.2, 9.275], [8.904, 10.156, 5.997], [3.611, 9.394, 7.775], [0.962, 7.053, 6.009], [8.936, 4.053, 15.875], [8.731, 6.478, 9.92], [8.583, 3.985, 10.805], [1.17, 0.075, 9.829], [6.369, 5.738, 9.795], [8.364, 9.282, 11.719], [5.365, 6.732, 10.618], [8.875, 8.168, 7.722], [4.966, 9.235, 8.666], [0.256, 5.11, 8.042], [6.341, 4.596, 16.117], [1.849, 2.874, 10.906], [3.306, 9.262, 6.175], [2.075, 8.011, 13.017], [5.364, 10.45, 9.739], [8.444, 2.309, 6.228], [2.461, 6.538, 23.61], [2.459, 7.787, 19.214], [2.457, 1.289, 23.613], [0.863, 0.75, 14.53], [5.959, 8.978, 23.669], [4.883, 5.957, 17.826], [4.206, 1.328, 21.659], [2.542, 9.912, 16.149], [9.46, 5.167, 22.138], [4.209, 2.581, 23.243], [0.71, 7.83, 23.24], [9.418, 4.402, 17.998], [7.708, 7.831, 23.24], [6.394, 9.491, 14.697], [6.049, 4.186, 18.443], [7.065, 0.311, 17.698], [7.708, 1.331, 21.658], [0.709, 2.58, 23.241], [0.79, 1.156, 19.511], [2.46, 8.978, 23.672], [0.507, 0.212, 17.826], [0.711, 4.052, 21.852], [0.705, 1.329, 21.657], [2.46, 3.73, 23.67], [9.458, 6.535, 23.611], [7.706, 6.58, 21.656], [5.141, 1.426, 12.005], [0.774, 6.79, 19.507], [5.957, 6.537, 23.61], [9.459, 3.726, 23.664], [9.374, 0.544, 20.011], [2.462, 10.417, 22.144], [6.288, 6.781, 16.559], [5.959, 1.288, 23.613], [5.959, 5.167, 22.14], [4.192, 3.412, 18.318], [0.226, 2.966, 18.525], [7.837, 7.008, 19.527], [4.138, 1.688, 19.652], [7.709, 9.304, 21.853], [5.959, 10.417, 22.143], [9.46, 8.975, 23.664], [5.96, 3.729, 23.667], [7.574, 1.362, 19.48], [4.207, 6.578, 21.654], [0.761, 5.448, 17.917], [5.996, 5.404, 20.041], [7.696, 5.708, 17.946], [7.908, 3.059, 18.354], [4.209, 4.051, 21.853], [4.209, 7.829, 23.24], [8.053, 8.861, 10.172], [2.321, 2.62, 19.826], [7.71, 2.581, 23.241], [4.325, 9.192, 15.213], [2.152, 3.848, 18.305], [4.209, 9.302, 21.854], [2.539, 5.312, 19.912], [0.393, 10.065, 16.052], [4.128, 6.78, 19.539], [9.461, 10.416, 22.141], [0.713, 9.303, 21.854], [2.46, 5.166, 22.14], [7.709, 4.053, 21.852], [5.979, 0.098, 19.993], [7.738, 6.967, 14.949], [4.31, 0.466, 18.076], [7.249, 8.172, 17.806], [2.368, 2.322, 16.86], [9.46, 1.284, 23.613], [0.708, 6.578, 21.656], [7.014, 2.159, 15.366], [2.478, 6.404, 12.971], [9.34, 2.028, 12.726], [9.736, 4.655, 13.991], [4.677, 0.688, 15.469], [2.481, 0.181, 20.084], [0.745, 8.306, 13.902], [5.867, 9.379, 18.403], [3.337, 8.813, 13.582], [9.651, 7.61, 14.632], [7.948, 2.799, 11.946], [4.89, 8.494, 17.075], [0.627, 3.554, 14.061], [5.766, 8.041, 19.732], [9.848, 5.562, 12.29], [8.903, 0.151, 15.564], [7.22, 0.409, 15.789], [0.479, 1.93, 13.411], [9.97, 8.292, 16.204], [3.378, 0.948, 16.629], [6.641, 7.85, 13.689], [9.604, 7.878, 19.48], [9.389, 5.336, 19.901], [5.25, 7.25, 14.809], [3.371, 2.594, 10.406]]}, "structure_after_r2SCAN": {"cell_angstrom": [10.5, 10.5, 29.0], "elements": "O O O O Si O O Si O O O Si O O Si O O Si O O O O O O O O O O Si O Si O Si O O Si O Si O O O O Si O Si O O Si O O Si Si Si O O Si O O O O O Si Si O Si Si O Si Si Si O O O O O O O O O O Hf Hf Hf Hf Hf O Hf O O Hf Hf O O O O O O O O Hf O O O Hf Hf O Hf O O Hf Hf O Hf O O Hf O O O O O O Hf O O Hf Hf Hf O O Hf Hf Hf O Hf O O O O O O O O O O O Ti O O O Ti O Ti Ti O O O O O Ti Ge O Ge Ti O O O O", "tags": "010000101011000010001100101101100111011101101010101010001111111000110110212121212221211122121222221122121221111222212111122112112111222211111221111111111111111111111111", "positions_angstrom": [[1.927, 1.31, 7.724], [0.008, 8.36, 9.643], [3.949, 4.829, 5.953], [0.362, 1.265, 5.603], [1.901, 1.433, 6.091], [4.692, 8.739, 5.469], [5.798, 2.224, 19.588], [2.369, 4.428, 6.083], [9.789, 9.959, 11.649], [0.579, 6.617, 7.526], [1.806, 4.367, 11.408], [7.257, 3.417, 15.024], [9.398, 4.539, 7.304], [5.057, 4.369, 8.153], [8.849, 8.543, 6.148], [2.846, 0.21, 5.576], [1.634, 8.565, 11.539], [0.757, 1.27, 8.84], [10.086, 7.746, 5.427], [2.122, 8.178, 5.948], [7.546, 3.829, 13.435], [1.724, 1.789, 12.043], [7.41, 8.107, 5.516], [7.438, 3.297, 8.529], [7.454, 1.415, 10.768], [5.612, 6.641, 6.762], [4.87, 7.913, 9.576], [3.949, 5.878, 10.82], [5.364, 5.053, 6.722], [10.306, 5.717, 14.91], [4.567, 2.856, 11.435], [6.166, 9.104, 7.587], [8.04, 3.655, 7.052], [4.059, 3.952, 12.54], [0.185, 5.117, 9.637], [9.003, 7.959, 9.293], [9.86, 1.13, 8.036], [0.544, 9.402, 10.732], [5.867, 3.45, 10.65], [0.766, 2.613, 9.723], [2.357, 2.89, 5.529], [8.45, 8.145, 12.892], [9.507, 5.337, 10.733], [6.804, 4.389, 6.241], [3.073, 5.19, 11.991], [1.598, 4.3, 7.538], [6.005, 7.139, 11.914], [5.981, 8.136, 6.279], [6.851, 9.929, 12.084], [1.528, 5.65, 5.328], [6.138, 0.492, 11.053], [9.491, 1.085, 6.448], [6.25, 4.199, 9.256], [8.904, 10.156, 5.997], [3.611, 9.394, 7.775], [0.962, 7.053, 6.009], [8.778, 3.716, 15.624], [8.73, 6.538, 9.99], [8.534, 4.028, 10.688], [1.156, 0.103, 9.868], [6.381, 5.747, 9.719], [8.306, 9.259, 11.711], [5.324, 6.693, 10.522], [8.875, 8.168, 7.722], [4.966, 9.235, 8.666], [0.256, 5.11, 8.042], [6.162, 4.26, 15.862], [1.889, 2.862, 10.847], [3.306, 9.262, 6.175], [2.025, 7.92, 12.966], [5.355, 10.435, 9.738], [8.444, 2.309, 6.228], [2.283, 6.108, 23.354], [2.287, 7.393, 18.986], [2.279, 0.859, 23.357], [0.843, 0.519, 14.296], [5.781, 8.548, 23.413], [4.719, 5.577, 17.586], [4.028, 0.899, 21.403], [2.47, 9.591, 15.919], [9.282, 4.737, 21.883], [4.031, 2.152, 22.987], [0.532, 7.401, 22.984], [9.249, 4.005, 17.785], [7.53, 7.401, 22.984], [6.38, 9.201, 14.628], [5.871, 3.774, 18.21], [6.964, -0.069, 17.461], [7.53, 0.901, 21.402], [0.531, 2.151, 22.985], [0.616, 0.742, 19.236], [2.282, 8.549, 23.416], [0.432, -0.186, 17.532], [0.533, 3.622, 21.596], [0.527, 0.9, 21.401], [2.281, 3.3, 23.414], [9.28, 6.105, 23.355], [7.528, 6.151, 21.4], [5.129, 1.427, 11.961], [0.618, 6.386, 19.274], [5.779, 6.108, 23.355], [9.281, 3.297, 23.408], [9.206, 0.135, 19.741], [2.283, 9.987, 21.888], [6.125, 6.394, 16.363], [5.781, 0.859, 23.357], [5.781, 4.738, 21.884], [4.01, 3.041, 18.082], [0.045, 2.557, 18.253], [7.67, 6.59, 19.309], [3.942, 1.298, 19.411], [7.531, 8.874, 21.597], [5.781, 9.988, 21.887], [9.282, 8.545, 23.408], [5.782, 3.299, 23.411], [7.411, 0.97, 19.243], [4.029, 6.149, 21.398], [0.574, 5.062, 17.684], [5.817, 4.992, 19.791], [7.519, 5.308, 17.713], [7.737, 2.661, 18.106], [4.031, 3.622, 21.597], [4.031, 7.4, 22.985], [7.991, 8.894, 10.149], [2.129, 2.22, 19.548], [7.531, 2.152, 22.985], [4.277, 8.951, 15.062], [1.973, 3.471, 18.049], [4.031, 8.872, 21.598], [2.365, 4.919, 19.664], [0.336, 9.732, 15.728], [3.96, 6.393, 19.299], [9.283, 9.987, 21.885], [0.535, 8.874, 21.598], [2.281, 4.737, 21.884], [7.53, 3.624, 21.596], [5.835, -0.316, 19.74], [7.666, 6.58, 14.735], [4.182, 0.15, 17.803], [7.117, 7.773, 17.592], [2.204, 2.015, 16.565], [9.281, 0.855, 23.357], [0.53, 6.148, 21.4], [6.893, 1.86, 15.061], [2.43, 6.325, 12.931], [9.489, 2.276, 12.666], [9.749, 4.37, 13.953], [4.552, 0.453, 15.205], [2.319, -0.214, 19.819], [0.754, 8.144, 13.966], [5.758, 8.979, 18.177], [3.349, 8.698, 13.384], [9.551, 7.295, 14.443], [7.977, 2.806, 11.83], [4.741, 8.113, 16.894], [0.764, 3.427, 14.148], [5.608, 7.63, 19.507], [9.811, 5.476, 12.317], [8.895, 0.002, 15.32], [7.212, 0.147, 15.592], [0.598, 1.871, 13.351], [9.655, 8.084, 15.956], [3.253, 0.671, 16.369], [6.609, 7.587, 13.594], [9.434, 7.449, 19.257], [9.205, 4.908, 19.664], [5.168, 6.992, 14.612], [3.41, 2.63, 10.322]]}, "run_times": ["melt and quench of 2 cells with the learned potential PET-MAD, 64 runs (168 atoms): 2,078 to 5,121 s each on 4 vCPUs (AMD EPYC, Intel Xeon).", "r²SCAN relaxation, 128 runs (168 atoms): 101 to 669 s each on 16 vCPUs (AMD EPYC, Intel Xeon).", "HSE06 single point, 4 runs (168 atoms): 376 to 597 s each on 16 vCPUs (AMD EPYC)."]}